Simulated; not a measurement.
{"formula": "V2AlC", "space_group": "P6_3/mmc", "property": "the elastic constants, and the bulk, shear and Young's moduli, in a hybrid", "method": {"name": "small strains in a hybrid, starting from the crystal as relaxed in r²SCAN0", "program": "dft", "run_in": "r²SCAN0", "as_run": ["The DFT code strained the relaxed crystal in r²SCAN0. Its stresses are corrected for a coarse k-mesh by runs of r²SCAN. r²SCAN has next to no gap there, so that correction is rough. With unscreened exchange a metal's shear constants may be further off."], "in_general": "The crystal is strained slightly along each independent direction, in the hybrid that relaxed it and its own magnetic order. Each cell's atoms are relaxed on a coarse k-mesh, and r²SCAN's change of stress on a fine one corrects for that, except in a magnetic or correlated insulator, or where a strain nearly closes r²SCAN's gap. The moduli are Hill's means at 0 K. The DFT code relaxes the crystal and each strained cell's atoms, and gives the stresses. Our own scripts combine them and fit the constants.", "caveats": ["Those differ slightly, which adds to the error of any difference between the runs, and can by itself fail a check."]}, "caution": "Some of these results are doubtful; see the notes after them.", "values": {"bulk_modulus_in_GPa": 208, "shear_modulus_in_GPa": 142, "Young's_modulus_in_GPa": 347}, "structure": {"cell": {"a": 2.859, "c": 13.004}, "sites": [["V", "4f", "1/3", "2/3", 0.585], ["Al", "2c", "1/3", "2/3", 0.25], ["C", "2a", 0, 0, 0]], "relaxed_in": "r²SCAN0", "starting_structure": "a calculated one from the Materials Project"}, "notes_on_the_results": {"notes": ["The DFT code strained the relaxed crystal in r²SCAN0. Its stresses are corrected for a coarse k-mesh by runs of r²SCAN. r²SCAN has next to no gap there, so that correction is rough. With unscreened exchange a metal's shear constants may be further off.", "Elastic constants in GPa (atoms relaxed under strains of about 2%, x along a and y in the plane of a and b): C₁₁ = 381, C₁₂ = 100, C₁₃ = 138, C₃₃ = 358, C₄₄ = 164.", "A polycrystal, by Hill's mean: bulk modulus 208 GPa, shear modulus 142 GPa, Young's modulus 347 GPa, Poisson's ratio 0.22.", "With 300 k-points on the coarse mesh in place of 162, the bulk and shear moduli are 207 and 137 GPa, and single strains' stiffnesses move by up to 12%.", "Held at the hybrid's lattice and not its own, and with its atoms relaxed, r²SCAN gives a bulk modulus of 210 GPa and a shear modulus of 147 GPa."], "on_the_method": {"caveats": ["With 300 k-points on the coarse mesh in place of 162, the bulk and shear moduli are 207 and 137 GPa, and single strains' stiffnesses move by up to 12%."]}}, "run_times": {"this_calculation": ["r²SCAN relaxation in a fixed cell for the elastic constants, 5 runs (8 atoms, 3,456 k-points): from 22 s (3 steps) to 95 s (5 steps) on 16 vCPUs, summing to 4.1 min.", "r²SCAN0 relaxation in a fixed cell for the elastic constants, 4 runs (8 atoms, 162 k-points): from 2.7 min (4 steps) to 3.8 min (5 steps) on 16 vCPUs, summing to 13 min.", "r²SCAN single point for the elastic constants, 8 runs (8 atoms): from 5 s (162 k-points) to 10 s (300 k-points) on 4 vCPUs (Intel Xeon), summing to 57 s.", "r²SCAN single point for the elastic constants, 2 runs (8 atoms, 3,456 k-points): 23 to 24 s each on 4 vCPUs (Intel Xeon).", "r²SCAN single point for the elastic constants, 2 runs (8 atoms, 3,456 k-points): 14 to 22 s each on 16 vCPUs (AMD EPYC).", "r²SCAN0 single point for the elastic constants, 4 runs (8 atoms, 300 k-points): 24 to 98 s each on 16 vCPUs (AMD EPYC), summing to 3.7 min.", "Together these used 5.9 vCPU-hours."]}}